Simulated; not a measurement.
{"formula": "Hf3ZnN", "space_group": "Cmcm", "property": "Bader charges", "method": {"name": "r²SCAN, with Bader's analysis of the density", "program": "our DFT code", "known_error": "In our tests on over 100 crystals, our DFT code's and VASP's mean charges of an element differed by 0.01 e in the median, and by about 0.3 e at most, in perchlorates, where our DFT code's match a calculation with all the electrons."}, "notes": ["Sites are numbered by element in the order of the structure's list, and are given only where an element's atoms differ by 0.05 e or more.", "A Bader charge is not an oxidation state: in a salt it's usually smaller, and in an alloy it also counts how the atoms share the space.", "Our own script averages the atoms' charges, and gives any maximum of the density on a bond between two like atoms of a non-metal or metalloid to those atoms.", "Electrons between the atoms, as in an electride, count as an atom's unless the density has a maximum there.", "The values leave out spin–orbit coupling."], "values": {"mean_charges_e": {"Hf": 1.23, "Zn": -1.66, "N": -2.02}, "charges_of_unlike_sites_e": {"Hf1": 1.11, "Hf2": 1.29}, "mean_basin_volumes_Å3": {"Hf": 15.9, "Zn": 21.8, "N": 11.9}}, "structure": {"cell": {"a": 3.314, "b": 11.222, "c": 8.762}, "sites": [["Hf", "4c", 0, 0.0483, 0.25], ["Hf", "8f", 0, 0.3713, 0.0468], ["Zn", "4c", 0, 0.7463, 0.25], ["N", "4a", 0, 0, 0]], "relaxed_in": "r²SCAN", "starting_structure": "a calculated one from the Materials Project"}, "ground_state": {"method": "r²SCAN", "program": "our DFT code", "energy_above_hull_meV_per_atom": 0, "magnetic_order": "none"}, "run_times": {"this_property": ["Our DFT code, r²SCAN single point with Bader charges (10 atoms, 600 k-points): 56 s on 4 vCPUs (AMD EPYC)."]}}